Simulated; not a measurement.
{"formula": "NaCdAlF6", "space_group": "Pnma", "property": "spin–orbit splittings at the band edges", "method": {"name": "r²SCAN with spin–orbit coupling", "program": "dft", "known_error": "In our tests on 11 semiconductors with no atom heavier than tellurium, r²SCAN's split-off energies were typically 5% under the measured ones (in Carrier and Wei, arXiv:cond-mat/0403409), while its gaps are usually too narrow, and its spin splittings have had only one test against measurement (Sakano et al., arXiv:1205.3005)."}, "notes": ["The bands, and so the gap, were made self-consistent with spin–orbit coupling, with no atom moved.", "The crystal has an inversion, which with time reversal keeps every level twofold, so no band's spins are split.", "Coordinates of k are in the reciprocal axes of the conventional cell.", "The remaining notes are on the crystal's structure and ground state.", "The gap of a halide in r²SCAN is typically 25 to 35% too narrow, by our tests."], "values": {"r²SCAN_gap_without_the_coupling_eV": 5.66, "r²SCAN_gap_with_the_coupling_eV": 5.65, "valence_top_at": "near k = (0, 0.44, 0)", "conduction_bottom_at": "Γ", "valence_spin_splitting_meV": 0, "valence_spin_splitting_coefficient_α_eV_Å": 0, "conduction_spin_splitting_meV": 0, "conduction_spin_splitting_coefficient_α_eV_Å": 0}, "structure": {"cell": {"a": 12.444, "b": 3.643, "c": 9.906}, "sites": [["Na", "4c", 0.086, 0.25, 0.175], ["Cd", "4c", 0.3799, 0.25, -0.0019], ["Al", "4c", 0.1638, 0.25, 0.8182], ["F", "4c", 0.0252, 0.25, 0.8529], ["F", "4c", 0.0415, 0.25, 0.4003], ["F", "4c", 0.1436, 0.25, 0.6366], ["F", "4c", 0.1988, 0.25, 0.9949], ["F", "4c", 0.3081, 0.25, 0.7847], ["F", "4c", 0.334, 0.25, 0.3114]], "relaxed_in": "r²SCAN", "starting_structure": "a measured one from the Crystallography Open Database"}, "ground_state": {"method": "r²SCAN", "program": "dft", "energy_above_hull_meV_per_atom": 0, "magnetic_order": "none"}, "notes_on_the_results": {"notes": ["Without the coupling, neither edge is a threefold level that lies clear of the other bands, so no split-off energy is given."]}, "run_times": {"this_property": ["r²SCAN+SOC single point with band energies (36 atoms, 20 k-points, with a search for the band edges over many further k-points): 27 s on 16 vCPUs (AMD EPYC)."]}}